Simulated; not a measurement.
{"formula": "Mg2Ni2RuZn5", "space_group": "P4/mbm", "property": "orbital make-up of the electronic states", "method": {"name": "r²SCAN, with Löwdin's projections of the states", "program": "our DFT code", "known_error": "In our tests on 61 crystals, our DFT code and VASP agreed within 0.05 eV on a centre and 1 point on a share nine times in ten, but another choice of orbitals often changes a share by 10 to 60% of itself, and typically moves a centre by 0.1 eV, or by 0.3 for an early metal's d and 0.7 for a metal's p."}, "notes": ["Our DFT code projects the states on free atoms' orbitals, made orthogonal by Löwdin's method, and our own script averages over energy, so counts and shares are approximate.", "A shell's centre is the mean energy of the middle 80% of its filled states, over all its element's atoms, and its marks are the means around their 10% and 90% points. Its count includes its share of the bonds, so a formally empty shell has one too.", "In our tests against measurement (in arXiv:1505.05245 and arXiv:2007.11150), r²SCAN put the d states of Zn and Cd 1.6 to 3.2 eV too high.", "Energies are from the Fermi level, and states are counted down to −12 eV, or −17 for Zn 3d. A shell may have gaps between its marks, so its centre is a mean and needn't be a level. Weight in a distant band can pull a mark far out, and the centre too.", "Densities of states are of both spins, and are converged to about 5%, except beside narrow peaks and in dips. Those at the Fermi level are averaged over about 0.1 eV, so beside a steep edge they take in its tail.", "The remaining notes are on the crystal's structure and ground state.", "r²SCAN can give a metal moments that are too large, or that the real one lacks, and can choose the wrong order."], "caution": "Some of these results are doubtful; see the notes after them.", "values": {"filled_shells": {"Ni 3d": {"electrons_per_atom": 9.1, "centre_eV": -1.89, "lower_mark_eV": -3.0, "upper_mark_eV": -1.0}, "Ru 4d": {"electrons_per_atom": 7.9, "centre_eV": -2.15, "lower_mark_eV": -4.5, "upper_mark_eV": -0.9}, "Zn 3d": {"electrons_per_atom": 10.0, "centre_eV": -7.54, "lower_mark_eV": -8.0, "upper_mark_eV": -7.1}}, "states_at_the_fermi_level_per_eV_per_atom": 0.29, "mean_states_per_eV_per_atom_in_ranges_from_the_fermi_level": {"−1.5 to 0 eV": 0.65, "−0.3 to 0 eV": 0.31, "0 to 0.3 eV": 0.35, "0 to 1.5 eV": 0.33}, "shares_at_the_fermi_level_percent": {"Ni 3d": 25, "Ru 4d": 17, "Zn 3d": 1, "the rest": 56}, "states_at_the_fermi_level_per_eV_per_atom_of_its_element": {"Ni 3d": 0.36, "Ru 4d": 0.5, "Zn 3d": 0.006}}, "structure": {"cell": {"a": 8.587, "c": 3.821}, "sites": [["Mg", "4g", 0.1766, 0.6766, 0], ["Ni", "4g", 0.3818, 0.8818, 0], ["Ru", "2a", 0, 0, 0], ["Zn", "2c", 0, 0.5, 0.5], ["Zn", "8j", 0.0691, 0.2034, 0.5]], "relaxed_in": "r²SCAN", "starting_structure": "a calculated one from the Alexandria database"}, "ground_state": {"method": "r²SCAN", "program": "our DFT code", "energy_above_hull_meV_per_atom": 52, "magnetic_order": "ferromagnetic"}, "notes_on_the_results": {"notes": ["Within 1.5 eV of the Fermi level the density of states, per eV and atom and averaged over about 0.1 eV, is highest (1.38) at the lower end of that range. Within 1.5 eV of the Fermi level it is lowest (0.24) at +1.45 eV.", "The rest of the states lies in shells that aren't named, such as most elements' outer s, or in no orbital, as between the atoms. At the Fermi level it is so large that the named shells are a poor description. Most metals' empty p shells aren't projected on, so their neighbours' counts and shares take in part of that weight.", "The remaining notes are on the crystal's structure and ground state.", "The ground state leaves out spin–orbit coupling, which is strong on Ru, and can change or remove the moments, and with them the order and any gap."]}, "run_times": {"this_property": ["Our DFT code, r²SCAN single point with density of states (20 atoms, 144 k-points, 1,088-point k-mesh for the density of states, spin-polarised): 3.4 min on 16 vCPUs (Intel Xeon)."]}}